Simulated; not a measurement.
{"title": "On CaF₂(111), one Ca atom takes 1 CO", "sort": "ligand addition", "process": "A model of a step in thermal atomic layer etching. Materials and reagents are varied systematically, so this pair needn't be a known or workable etch.", "surface": "CaF₂(111). The reacting atom is one of the top Ca atoms, chosen for its low coordination. It starts with 7 F as neighbours, of which no F is terminal.", "notation": "Each energy is that of its equation's right side less the left, so it's negative where energy is released. What isn't in square brackets is a gas.", "series": [{"series": "On fluorides and fluorinated surfaces, a metal atom takes 1 CO", "what_changes": "the surface", "here": "CaF₂(111)"}, {"series": "On the (111) face of a fluorite difluoride, a metal atom takes 1 CO", "what_changes": "the compound", "here": "CaF₂"}, {"series": "On CaF₂(111), one Ca atom takes 1 of a neutral base", "what_changes": "the ligand", "here": "CO"}, {"series": "On CaF₂(111), one Ca atom takes one CO after another", "what_changes": "their number", "here": 1}], "method": {"slab": "The slab was cut from the crystal, at r²SCAN+rVV10's lattice, as a stoichiometric and nonpolar one whose ending the learned potential PET-MAD chose. Both its sides were relaxed in r²SCAN+rVV10 before its lowest atoms were held. For this record DFT relaxed all but the 24 held atoms of the slab's 108 (Ca₃₆F₇₂), in a periodic cell of 13.27 by 13.27 Å at 60° (1.52 nm²) that is 27.5 Å high.", "dft": "Plane-wave PAW DFT in our DFT code, with a cutoff of 570 eV (around which the plane waves fade out), the Γ point alone, Gaussian smearing of 0.02 eV and a dipole correction. Each gas is one molecule in a box, at the same cutoff. Structures were converged on r²SCAN+rVV10's own forces, to 0.03 eV/Å unless a doubt says otherwise, by our optimiser, in which a learned potential only chooses the next point. Each energy is then a single point with a search for lower electronic states, magnetic ones included. The values in HSE06-D3(BJ), rev-vdW-DF2, RPBE and ωB97M-V are such single points on r²SCAN+rVV10's structures, and not those methods' own minima or saddles. RPBE has no dispersion term, so can put a state that dispersion binds, as it does a large adsorbed molecule, far too high.", "search": "Each changed surface was searched with the potential PET-MAD-S 1.6, learned from r²SCAN without spin, with D3(BJ) added, in 144 to 480 relaxations from random starts, short hot dynamics, ligands placed anew and hops of anions. Only forms in which every ligand is whole and bonded to the reacting atom, and no other metal atom has moved by over 1.6 Å, were counted. Those counts include a deeper search, from new starts and with more moves of anions, for the surface without its Ca atom and 2 F. The vacancy was also searched without the limit on moves, which gained 0.1 eV at most. Molecules' shapes and spins were searched with the learned potential OrbMol-v2. DFT relaxed the lowest one or few of each, and its own lowest is given. A lower form may exist.", "crystal": "The bulk crystal is CaF₂ in the space group Fm-3m, relaxed in r²SCAN+rVV10, with a 7×7×7 mesh of k-points."}, "known_errors": ["This sort of step hasn't been checked against measurements on surfaces.", "A search with twice the effort and another seed led DFT to a form of one of the changed surfaces over 0.1 eV lower in 11 of 46 repeated cases (by up to 1.33 eV). Those repeats were made without any deeper search. On halides, slabs with 1.5 to 2.1 times the atoms changed 12 cases' energies by 0.076 eV on average (2.1% of their mean size), and by at most 0.22. VASP, on the same structures and where it found the same total moments, changed 26 cases' energies by 0.035 eV on average (1.3% of their mean size), and by at most 0.18. A finer k-mesh changed 24 cases' energies by 0.007 eV on average (0.2% of their mean size), and by at most 0.08.", "With two or more ligands on the atom, one search alone can miss a far lower form. ", "Molecules and crystals passed our check of the changes between like cases, against measured or tabulated enthalpies, which include the vibrations that these energies lack. r²SCAN+rVV10's mean errors, with their shares of the enthalpies' mean size, were 0.17 eV (5%) for 19 sublimations of halides, 0.10 eV (9%) for 13 gaseous dimers and adducts, 0.31 eV (33%) for 9 gas reactions that each exchange two to four F for Cl (half of it from InF₃ alone) and 0.33 eV (35%) for 4 reactions that form gaseous acetylacetonates. In the first two groups its values mostly lie above the enthalpies. On r²SCAN+rVV10's structures the four shares were 4, 8, 50 and 52% in HSE06-D3(BJ); 11, 10, 39 and 46% in rev-vdW-DF2; 43, 42, 41 and 53% in RPBE; 4, 5, 35 and 24% in ωB97M-V.", "Energies are electronic ones, extrapolated to no smearing, with no zero-point, thermal or entropy terms and no spin–orbit coupling. They hold for this slab and coverage, and the slab's size wasn't varied for this case.", "These are differences between minima. No barrier was calculated, nor any decomposition of the ligands, and each gas is the one written molecule, though some would condense or form larger ones."], "values": [{"quantity": "energy to take up the last ligand", "definition": "[the starting surface] + CO → [the surface with 1 CO on its Ca atom]", "eV": {"r²SCAN+rVV10": -0.25, "HSE06-D3(BJ)": -0.25, "rev-vdW-DF2": -0.21, "RPBE": 0.0, "ωB97M-V": -0.22}, "agreement": "The 4 methods with dispersion agree on the sign, and span 0.04 eV, or 16% of r²SCAN+rVV10's value."}, {"quantity": "energy for the atom to leave with its ligands", "definition": "[the surface with 1 CO on its Ca atom] → [the surface without its Ca atom and 2 F] + CaF₂(CO)", "eV": {"r²SCAN+rVV10": 6.41, "HSE06-D3(BJ)": 6.36, "rev-vdW-DF2": 5.78, "RPBE": 4.5, "ωB97M-V": 6.56}, "agreement": "The 4 methods with dispersion agree on the sign, and span 0.78 eV, or 12% of r²SCAN+rVV10's value. RPBE, without dispersion, has the same sign as r²SCAN+rVV10."}, {"quantity": "energy for the atom to leave as its plain halide", "definition": "[the starting surface] → [the surface without its Ca atom and 2 F] + CaF₂", "eV": {"r²SCAN+rVV10": 6.55, "HSE06-D3(BJ)": 6.46, "rev-vdW-DF2": 5.92, "RPBE": 4.75, "ωB97M-V": 6.66}, "agreement": "The 4 methods with dispersion agree on the sign, and span 0.74 eV, or 11% of r²SCAN+rVV10's value. RPBE, without dispersion, has the same sign as r²SCAN+rVV10."}, {"quantity": "energy of the whole removal from this site", "definition": "[the starting surface] + CO → [the surface without its Ca atom and 2 F] + CaF₂(CO)", "eV": {"r²SCAN+rVV10": 6.16, "HSE06-D3(BJ)": 6.11, "rev-vdW-DF2": 5.57, "RPBE": 4.5, "ωB97M-V": 6.34}, "agreement": "The 4 methods with dispersion agree on the sign, and span 0.77 eV, or 12% of r²SCAN+rVV10's value. RPBE, without dispersion, has the same sign as r²SCAN+rVV10."}, {"quantity": "energy of the whole removal from the bulk crystal", "definition": "[one Ca atom's share of the bulk crystal] + CO → CaF₂(CO)", "eV": {"r²SCAN+rVV10": 4.23, "HSE06-D3(BJ)": 4.23, "rev-vdW-DF2": 3.77, "RPBE": 2.95, "ωB97M-V": 4.28}, "agreement": "The 4 methods with dispersion agree on the sign, and span 0.51 eV, or 12% of r²SCAN+rVV10's value. RPBE, without dispersion, has the same sign as r²SCAN+rVV10."}], "states": {"about": "All of these are r²SCAN+rVV10's, unless a key names another method. An atom's number is its place in the cell, and a bonded neighbour is any atom within about 1.3 times the sum of the covalent radii. A slab's gap and edges are those of the whole thin slab at its k-points, surface states and underside included, so they aren't the material's own. Where a molecule has no bound empty level, its LUMO is a state of its box. The dipole is the whole cell's, and is positive where its positive end is on top. Numbers differ from state to state. Positions are those of the reacting atom, its ligands and their bonded neighbours, or of the atoms around a vacancy, with the vacuum along +z.", "each": [{"state": "the starting surface", "formula": "Ca₃₆F₇₂", "bonded_neighbours_Å": {"Ca16": "F64 2.33, F96 2.35, F65 2.35, F86 2.35, F84 2.35, F67 2.35, F87 2.35"}, "bonds_that_tie_it_to_the_surface_Å": {"Ca16": [2.33, 2.35, 2.35, 2.35, 2.35, 2.35, 2.35]}, "bader_charges_e": {"Ca16": 1.7}, "gap_eV": {"r²SCAN+rVV10": 7.54, "HSE06-D3(BJ)": 8.63}, "band_edges_from_the_vacuum_eV": {"r²SCAN+rVV10": {"highest_filled": -8.5, "lowest_empty": -0.96}, "HSE06-D3(BJ)": {"highest_filled": -9.56, "lowest_empty": -0.93}}, "dipole_e_Å": 0.03, "positions_Å": "Ca16 9.95 9.58 13.05; F64 9.95 9.58 10.71; F65 7.74 9.58 12.25; F67 11.06 7.66 12.26; F84 11.06 11.49 12.26; F86 8.85 7.66 13.84; F87 12.16 9.58 13.84; F96 8.85 11.49 13.85"}, {"state": "the surface with 1 CO on its Ca atom", "formula": "Ca₃₆COF₇₂", "bonded_neighbours_Å": {"Ca16": "F67 2.35, F65 2.35, F84 2.35, F64 2.36, F86 2.37, F87 2.37, F96 2.40, C109 2.78"}, "bonds_that_tie_it_to_the_surface_Å": {"Ca16": [2.35, 2.35, 2.35, 2.36, 2.37, 2.37, 2.4]}, "ligands'_bonds_to_metal_atoms_Å": ["CO: C109–Ca16 2.78"], "rise_from_its_starting_place_Å": 0.04, "bader_charges_e": {"Ca16": 1.69, "C109": 1.2, "sum over the ligands": 0.01}, "gap_eV": {"r²SCAN+rVV10": 6.38, "HSE06-D3(BJ)": 8.01}, "band_edges_from_the_vacuum_eV": {"r²SCAN+rVV10": {"highest_filled": -8.42, "lowest_empty": -2.04}, "HSE06-D3(BJ)": {"highest_filled": -9.47, "lowest_empty": -1.45}}, "dipole_e_Å": 0.09, "positions_Å": "Ca16 9.95 9.57 13.09; F64 9.95 9.57 10.72; F65 7.75 9.58 12.27; F67 11.05 7.66 12.27; F84 11.05 11.48 12.27; F86 8.82 7.62 13.84; F87 12.20 9.57 13.84; F96 8.82 11.53 13.85; C109 9.84 9.77 15.86; O110 9.71 10.01 16.95"}, {"state": "CO", "formula": "CO", "bader_charges_e": {"C1": 1.21}}, {"state": "the surface without its Ca atom and 2 F", "formula": "Ca₃₅F₇₀", "other_starts_relaxed_by_dft_lie_higher_by_eV": [0.26, 0.45], "bonded_neighbours_Å": {"F64": "Ca30 2.25, Ca35 2.25, Ca14 2.38", "F63": "Ca14 2.24, Ca31 2.25, Ca15 2.25", "F66": "Ca21 2.21, Ca23 2.29, Ca15 2.33", "F83": "Ca32 2.21, Ca33 2.29, Ca31 2.33", "F93": "Ca33 2.21, Ca23 2.21", "Ca23": "F93 2.21, F66 2.29, F84 2.37, F37 2.38, F44 2.39, F48 2.43, F86 2.49", "Ca33": "F93 2.21, F83 2.29, F85 2.37, F72 2.38, F44 2.39, F70 2.43, F92 2.49", "Ca35": "F71 2.22, F64 2.25, F74 2.26, F87 2.30, F78 2.31, F90 2.33"}, "gap_eV": {"r²SCAN+rVV10": 6.36, "HSE06-D3(BJ)": 7.39}, "dipole_e_Å": 0.2, "positions_Å": "Ca23 -0.04 7.70 13.10; Ca33 -0.04 11.45 13.10; Ca35 6.43 11.42 12.96; F63 9.95 9.58 10.56; F64 7.56 9.57 12.35; F66 -2.18 7.48 12.32; F83 -2.18 11.68 12.31; F93 -0.58 9.58 14.14"}, {"state": "CaF₂(CO)", "formula": "CaCOF₂", "bonded_neighbours_Å": {"Ca1": "F2 1.99, F3 2.01, C4 2.69"}, "bader_charges_e": {"Ca1": 1.64, "F2": -0.82, "F3": -0.8, "C4": 1.16}, "homo_lumo_gap_eV": {"r²SCAN+rVV10": 4.67, "HSE06-D3(BJ)": 6.22}, "positions_Å": "Ca1 7.61 8.00 8.11; F2 6.38 7.87 6.55; F3 8.87 6.79 9.11; C4 10.07 8.98 8.54; O5 11.14 8.96 8.89"}, {"state": "CaF₂", "formula": "CaF₂", "bonded_neighbours_Å": {"Ca1": "F3 1.98, F2 1.98"}, "bader_charges_e": {"Ca1": 1.65, "F3": -0.82}}]}, "run_times": ["r²SCAN+rVV10 relaxation in our DFT code, with the learned potential PET-MAD choosing the steps, 8 runs (105 to 110 atoms): 29 to 99 s each on 16 vCPUs (AMD EPYC).", "r²SCAN+rVV10 single point in our DFT code, with a search for lower electronic states, 8 runs (105 to 110 atoms): 48 to 223 s each on 16 vCPUs (AMD EPYC, Intel Xeon).", "search for low forms with the learned potential PET-MAD and D3(BJ), 5 runs (105 to 110 atoms): 1,254 to 3,940 s each on 16 vCPUs (AMD EPYC).", "search for low forms with the learned potential PET-MAD and D3(BJ) (108 atoms): 2,636 s on 32 vCPUs (AMD EPYC).", "rev-vdW-DF2 single point in our DFT code, with a search for lower electronic states, 4 runs (105 to 110 atoms): 33 to 101 s each on 16 vCPUs (AMD EPYC, Intel Xeon 6975P-C).", "RPBE single point in our DFT code, with a search for lower electronic states, 4 runs (105 to 110 atoms): 28 to 66 s each on 16 vCPUs (AMD EPYC, Intel Xeon 6975P-C).", "HSE06-D3(BJ) single point in our DFT code, with a search for lower electronic states (108 atoms): 13 s on one H100.", "ωB97M-V single point in our DFT code, with a search for lower electronic states, 3 runs (105 to 108 atoms): 31 to 35 s each on one H200.", "HSE06-D3(BJ) single point in our DFT code, with a search for lower electronic states (110 atoms): 361 s on 16 vCPUs (AMD EPYC 9755).", "ωB97M-V single point in our DFT code, with a search for lower electronic states (110 atoms): 2,109 s on 16 vCPUs (Intel Xeon 6975P-C).", "search for a molecule's low forms with the learned potential OrbMol-v2, 3 runs (3 to 5 atoms): 7 to 18 s each on 8 vCPUs (AMD EPYC).", "r²SCAN+rVV10 relaxation of a molecule in our DFT code, with the learned potential OrbMol-v2 choosing the steps, 3 runs (2 to 5 atoms): 11 to 72 s each on 16 vCPUs (AMD EPYC, Intel Xeon).", "r²SCAN+rVV10 single point of a molecule in our DFT code, with a search for lower electronic states, 3 runs (2 to 5 atoms): 32 to 59 s each on 8 vCPUs (AMD EPYC).", "rev-vdW-DF2 single point of a molecule in our DFT code, with a search for lower electronic states, 3 runs (2 to 5 atoms): 18 to 61 s each on 8 vCPUs (AMD EPYC, AMD EPYC 9755).", "RPBE single point of a molecule in our DFT code, with a search for lower electronic states, 3 runs (2 to 5 atoms): 10 to 22 s each on 8 vCPUs (AMD EPYC, AMD EPYC 9755).", "HSE06-D3(BJ) single point of a molecule in our DFT code, with a search for lower electronic states, 2 runs (2 to 3 atoms): 18 to 27 s each on 8 vCPUs (AMD EPYC).", "ωB97M-V single point of a molecule in our DFT code, with a search for lower electronic states, 2 runs (2 to 3 atoms): 57 to 92 s each on 8 vCPUs (AMD EPYC).", "HSE06-D3(BJ) single point in our DFT code, with a search for lower electronic states, 2 runs (105 atoms): 15 to 19 s each on one H200.", "HSE06-D3(BJ) single point of a molecule in our DFT code, with a search for lower electronic states (5 atoms): 24 s on 16 vCPUs (AMD EPYC).", "ωB97M-V single point of a molecule in our DFT code, with a search for lower electronic states (5 atoms): 50 s on 16 vCPUs (AMD EPYC).", "r²SCAN+rVV10 single point of the bulk crystal in our DFT code, with a search for lower electronic states (3 atoms): 4 s on 16 vCPUs (AMD EPYC).", "rev-vdW-DF2 single point of the bulk crystal in our DFT code, with a search for lower electronic states (3 atoms): 3 s on 16 vCPUs (AMD EPYC).", "RPBE single point of the bulk crystal in our DFT code, with a search for lower electronic states (3 atoms): 4 s on 16 vCPUs (AMD EPYC).", "HSE06-D3(BJ) single point of the bulk crystal in our DFT code, with a search for lower electronic states (3 atoms): 34 s on 16 vCPUs (AMD EPYC).", "ωB97M-V single point of the bulk crystal in our DFT code, with a search for lower electronic states (3 atoms): 17 s on one H200."]}